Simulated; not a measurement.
{"fragment": "CH2CHCO", "formula": "C3H3O", "face": "Co(0001)", "about": "Part of a network of reactions for the thermal atomic layer deposition of Co on itself. The slab was cut from the crystal at rev-vdW-DF2's lattice (a = 2.478, c = 4.003 Å), and is 6.0 Å thick, with its lowest 50% of atoms held. It's a magnet in rev-vdW-DF2, with up to 1.7 μB on an atom, and the learned potentials that proposed its structures take no spin. In rev-vdW-DF2's tests of this slab with Cl, CO and an adatom, a finer k-mesh than the energies' moved an energy of adsorption by up to 0.02 eV (1.2%), a wider cell (where the site was the same) by 0.01 eV (0.7%), and more held layers by 0.02 eV (0.9%), where the percentages are of those energies' mean size. r²SCAN+rVV10 makes the clean slab a stronger magnet than rev-vdW-DF2 does (1.80 μB an atom against 1.67), and can stand apart on it: counted from CH₄ and H₂, it puts a C atom 0.67 eV higher, against at most 0.13 on the pure metals without spin.", "method": "Plane-wave PAW DFT. rev-vdW-DF2 made the structures and vibrations, from starts that learned potentials proposed, and r²SCAN+rVV10, optB88-vdW and RPBE are single points on those structures. optB88-vdW is close kin to rev-vdW-DF2, so their agreement shows little, and RPBE has no dispersion, so it binds large fragments too weakly. A star marks what is adsorbed. Each fragment is alone in its cell on a clean face, where a film that grows is crowded and rough. Energies are electronic, with no zero-point energy unless they say so. The slab is Co64, with its lowest 32 atoms held, in a cell of 0.85 nm² by 22.5 Å, with a dipole correction. Its k-mesh is 2×2 shifted for structures and 3×3 shifted for energies, which are extrapolated from a Gaussian smearing of 0.2 eV. Each energy had a search for lower electronic states. rev-vdW-DF2's also tested for a magnet, and the other methods have spin only where it found one. Free molecules and solids were relaxed in rev-vdW-DF2 too, in cells and meshes of their own, and each method has one cutoff for them and the slab. Atoms count as bonded within 1.22 times the sum of their covalent radii plus 0.1 Å, and hollows of different stacking aren't told apart. Wavenumbers are with the slab held still, so by the reduced mass the stretch of a bond to one of its atoms is too low, by up to about half where that atom is much the lighter.", "search": "The learned potential PET-MAD relaxed 112 starts, which were made by docking it at random sites. It then tried 64 changes to the lowest. Another learned potential relaxed 144 more starts. DFT relaxed 5 of the proposed structures.", "known_errors": ["Against 9 binding energies of H, O and small molecules on Ru, Rh and Ir, derived from measurements, the mean absolute error was 0.33 eV (29% of the mean size) in rev-vdW-DF2, 0.49 (43%) in r²SCAN+rVV10, 0.33 (29%) in optB88-vdW and 0.29 (25%) in RPBE. In rev-vdW-DF2, all of them were too strong. RPBE's error is mostly that of NH₃ and two alkanes, which it binds too weakly or not at all. In rev-vdW-DF2, 7 differences between them of over 0.2 eV (0.61 on average) were 25% off, and 100% had the right sign. So rev-vdW-DF2 missed our pass mark (0.2 eV and 25%, with differences under 50% off and 85% right in sign). Trends between faces are barely tested. No measured case had a halogen, a precursor or a large ligand, or was on Mo or a compound.", "A random 75 early fragments were searched again, about three times as hard and from another seed. In rev-vdW-DF2 that found a state over 0.1 eV lower (3% of a mean formation energy) in 6 of them, by at most 0.8 eV. The larger ones among them had had about 50 to 65 starts on PET-MAD, where later ones have 112."], "formation_energy_eV": {"reaction": "3 CH4(g) + H2O(g) → CH2CHCO* + 5.5 H2(g)", "rev-vdW-DF2": 3.09, "r²SCAN+rVV10": 3.54, "optB88-vdW": 3.14, "RPBE": 4.72, "range": "1.63 eV, 45% of their mean size (0.45 eV without RPBE)", "signs": "agree"}, "in_rev-vdW-DF2": {"bonded": "C to 2 Co; C to 1 Co; C to 3 Co; O to 2 Co", "bonds_to_the_slab_Å": {"C1–Co(s)": [2.11, 2.19], "C4–Co(s)": [2.06], "C6–Co(s)": [1.85, 2.19, 2.32], "O7–Co(s)": [2.05, 2.17]}, "own_bonds_Å": {"C1–H2": 1.1, "C1–H3": 1.14, "C1–C4": 1.45, "C4–H5": 1.1, "C4–C6": 1.44, "C6–O7": 1.32}, "bader_charge_e": -0.91, "bader_charges_e": {"C1": -0.26, "H2": 0.05, "H3": 0.02, "C4": -0.11, "H5": 0.07, "C6": 0.37, "O7": -1.05}, "work_function_eV": {"clean": 5.21, "with_it": 4.74}, "d_band_centre_of_the_bonded_atoms_when_clean_eV": -1.39, "moment_of_the_cell_μB": {"clean": 106.89, "with_it": 105.08}, "largest_move_of_a_slab_atom_Å": 0.14, "wavenumbers_cm-1": "117 179 205 296 317 345 432 495 559 721 803 941 1039 1103 1110 1196 1312 1360 2526 2992 3040", "poses_and_their_eV_above_it_on_the_structures_mesh": [["C to 2 Co; C to 1 Co; C to 3 Co; O to 2 Co", 0.0], ["C to 2 Co; C to 1 Co; C to 3 Co; O to 2 Co", 0.03], ["C to 1 Co (×2); C to 3 Co; O to 1 Co", 0.32]], "structure_Å": "C1 0.00 0.00 1.79; H2 -0.80 0.52 2.35; H3 -0.15 -1.13 1.86; C4 1.35 0.42 2.09; H5 1.56 1.20 2.83; C6 2.43 -0.30 1.46; O7 3.71 -0.11 1.75; Co(s) 0.95 0.90 0.13; Co(s) -0.33 -1.25 0.03; Co(s) 2.16 -1.33 -0.05; Co(s) 3.48 0.96 0.01; Co(s) 4.66 -1.22 0.14"}, "run_times": ["a search for a fragment's poses with the learned potential PET-MAD (71 atoms): 949 s on 16 vCPUs (Intel Xeon).", "relaxations with a learned potential, and not DFT (71 atoms): 17 s on one shared H100.", "rev-vdW-DF2 relaxation of a slab, 6 runs (64 to 71 atoms): 82 to 1,011 s each on 16 vCPUs (AMD EPYC, Intel Xeon).", "rev-vdW-DF2 single point on a slab, with a search for lower electronic states, 3 runs (64 to 71 atoms): 138 to 294 s each on 16 vCPUs (Intel Xeon).", "r²SCAN+rVV10 single point on a slab, with a search for lower electronic states, 2 runs (64 to 71 atoms): 241 to 376 s each on 16 vCPUs (AMD EPYC).", "optB88-vdW single point on a slab, with a search for lower electronic states, 2 runs (64 to 71 atoms): 192 to 277 s each on 16 vCPUs (AMD EPYC, Intel Xeon).", "RPBE single point on a slab, with a search for lower electronic states, 2 runs (64 to 71 atoms): 124 to 127 s each on 16 vCPUs (AMD EPYC).", "rev-vdW-DF2 force constants of an adsorbate by finite differences in the DFT code, 2 runs (71 atoms): 450 to 525 s each on 16 vCPUs (Intel Xeon)."]}